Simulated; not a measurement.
{"material": "amorphous La₂Si₂O₇ on 3C-SiC", "family": "amorphous insulators on silicon, germanium and other cubic channels", "design": {"channel": "3C-SiC", "host": "La", "guest": "Si", "share": 0.5, "nitrogen": 0}, "what": "one periodic stack of amorphous La₂Si₂O₇ and 3C-SiC(001), with two interfaces", "formula": "La14C60O69Si84", "method": "A stack is periodic, with two abrupt interfaces on 3C-SiC(001), and has no native oxide, interlayer, hydrogen or fixed charge. Both of the channel's faces end in Si. The insulator has just enough extra anions to take the electrons of the faces' cut bonds. The insulator was melted and quenched between the faces by the learned potential PET-MAD, with every mass set to 25 u, under restraints that keep the channel whole, its back bonds free of anions, the anions apart and the film unpolarised. Then r²SCAN relaxed it for up to about eight steps at one k-point, with the channel's inner planes held, and lined up the two sides by the potentials at their atoms. The insulator's edges are medians over 6 cells of the glass alone, which PET-MAD quenched and r²SCAN relaxed. They are from PBE0 with 1/ε∞ of exact exchange, in one snapshot of PET-MAD's zero-point and 300 K vibrations. The channel's edges are HSE06's at r²SCAN's lattice, with the valence edge raised as spin–orbit coupling raises r²SCAN's. The code is our DFT code, but for the channel's lattice and spin–orbit shift and the glass's ε∞, which are VASP's.", "check_against_measurements": {"summary": "This method failed its check, against internal photoemission from one group on 12 channels and photoemission from seven groups on silicon. Between channels, a change in the insulator's conduction edge over the channel's valence edge was 0.68 eV off (root mean square), where 0.5 was allowed and predicting no change gives 0.70. A change of insulator was 0.69 eV off for electrons, against 0.64, and 0.87 for holes, against 0.92. Without silica, both were about twice as far off as predicting no change. Against internal photoemission, the conduction edges of insulators other than silica lay 0.5 eV too low on silicon, on average, and 0.5 eV too high on germanium. Barriers for holes were 0.7 eV too high on average, and Al₂O₃'s and HfO₂'s on silicon 0.9 to 2.3 eV too high. Nine of the alloy channels weren't compared, SiGe among them. The channel's gap, which the barrier for electrons subtracts, is unchecked, as are the density, the permittivity and the bonds.", "properties": {}}, "caveats": ["The potential feels no long-range field, and it sets where the ions near the interface end up, and so the interface's dipole. Melting eight pairs again in r²SCAN moved their mean barriers by up to 0.7 eV, and the standard errors leave that out.", "A stack has a gap if r²SCAN gives it over 0.3 eV at its one k-point. The others are averaged in, and the mean is unsound if they are the majority.", "By our own rule, a cell is partly crystallised if its cations' strongest Bragg peak is over half a perfect crystal's. Glassy ones have 0.15 to 0.4 of it, and some lie between.", "The hybrid's gaps of these glasses can miss those of real films by about 2 eV either way. Silica's is 9.9 eV against a measured 8.9 (Afanas'ev and Stesmans, 2000)."], "against_photoemission": "This very pair wasn't compared. In the check's SiO₂ on 3C-SiC, the insulator's conduction edge over the channel's valence edge is within 0.1 eV of one group's measured value, and the barrier for holes is 1.09 eV above what follows from that group's gap of the insulator. This design may miss by another amount.", "this_stack": {"electron_barrier_ev": 3.492, "hole_barrier_ev": 1.043, "r2scan_gap_at_one_k_point_ev": 2.512}, "mean_of_all_stacks": {"electron_barrier_ev": 3.373, "hole_barrier_ev": 1.16, "percent_with_a_gap": 100.0}, "partly_crystallised": false, "strongest_bragg_peak_of_the_cations": 0.247, "mean_atom_of_the_channel_faces": {"bonds_to_insulator_anions": 2.0, "bonds_to_insulator_cations": 0.0, "bonds_along_the_face": 0.0, "share_with_under_four_bonds": 0.0}, "largest_force_left_ev_angstrom": 0.112, "quench_ps": 13.8, "structure_from_learned_potential": {"lattice_angstrom": [[8.708, 4.354, 0.0], [-4.354, 8.708, 0.0], [0.0, 0.0, 29.207]], "sites_fractional": [["Si", 0.0333, 0.0104, 0.4554], ["Si", 0.3245, 0.1076, 0.4402], ["Si", 0.1937, 0.3981, 0.446], ["Si", 0.4805, 0.4945, 0.4415], ["Si", 0.403, 0.8016, 0.4394], ["Si", 0.6778, 0.898, 0.4492], ["Si", 0.6073, 0.2016, 0.4464], ["Si", 0.9002, 0.3004, 0.4463], ["Si", 0.7614, 0.5842, 0.4492], ["Si", 0.1226, 0.7051, 0.453], ["C", 0.253, 0.2545, 0.4084], ["C", 0.355, 0.9525, 0.4054], ["C", 0.4436, 0.6474, 0.406], ["C", 0.5479, 0.3476, 0.4089], ["C", 0.6511, 0.0491, 0.4095], ["C", 0.7446, 0.7471, 0.4137], ["C", 0.8427, 0.4499, 0.4106], ["C", 0.9568, 0.1455, 0.4136], ["C", 0.0527, 0.8511, 0.4164], ["C", 0.1454, 0.5537, 0.4125], ["Si", 0.1008, 0.1993, 0.3727], ["Si", 0.1988, 0.9005, 0.3725], ["Si", 0.2937, 0.5993, 0.3712], ["Si", 0.4009, 0.3006, 0.3708], ["Si", 0.5055, 0.0017, 0.3705], ["Si", 0.5995, 0.699, 0.3717], ["Si", 0.6981, 0.3987, 0.3717], ["Si", 0.8038, 0.0968, 0.3741], ["Si", 0.8993, 0.7998, 0.3762], ["Si", 0.995, 0.5029, 0.3738], ["C", 0.15, 0.05, 0.3354], ["C", 0.45, 0.15, 0.3354], ["C", 0.35, 0.45, 0.3354], ["C", 0.65, 0.55, 0.3354], ["C", 0.55, 0.85, 0.3354], ["C", 0.85, 0.95, 0.3354], ["C", 0.75, 0.25, 0.3354], ["C", 0.05, 0.35, 0.3354], ["C", 0.95, 0.65, 0.3354], ["C", 0.25, 0.75, 0.3354], ["Si", 0.0, 0.0, 0.2981], ["Si", 0.3, 0.1, 0.2981], ["Si", 0.2, 0.4, 0.2981], ["Si", 0.5, 0.5, 0.2981], ["Si", 0.4, 0.8, 0.2981], ["Si", 0.7, 0.9, 0.2981], ["Si", 0.6, 0.2, 0.2981], ["Si", 0.9, 0.3, 0.2981], ["Si", 0.8, 0.6, 0.2981], ["Si", 0.1, 0.7, 0.2981], ["C", 0.25, 0.25, 0.2609], ["C", 0.35, 0.95, 0.2609], ["C", 0.45, 0.65, 0.2609], ["C", 0.55, 0.35, 0.2609], ["C", 0.65, 0.05, 0.2609], ["C", 0.75, 0.75, 0.2609], ["C", 0.85, 0.45, 0.2609], ["C", 0.95, 0.15, 0.2609], ["C", 0.05, 0.85, 0.2609], ["C", 0.15, 0.55, 0.2609], ["Si", 0.1, 0.2, 0.2236], ["Si", 0.2, 0.9, 0.2236], ["Si", 0.3, 0.6, 0.2236], ["Si", 0.4, 0.3, 0.2236], ["Si", 0.5, 1.0, 0.2236], ["Si", 0.6, 0.7, 0.2236], ["Si", 0.7, 0.4, 0.2236], ["Si", 0.8, 0.1, 0.2236], ["Si", 0.9, 0.8, 0.2236], ["Si", 1.0, 0.5, 0.2236], ["C", 0.15, 0.05, 0.1863], ["C", 0.45, 0.15, 0.1863], ["C", 0.35, 0.45, 0.1863], ["C", 0.65, 0.55, 0.1863], ["C", 0.55, 0.85, 0.1863], ["C", 0.85, 0.95, 0.1863], ["C", 0.75, 0.25, 0.1863], ["C", 0.05, 0.35, 0.1863], ["C", 0.95, 0.65, 0.1863], ["C", 0.25, 0.75, 0.1863], ["Si", 0.0, 0.0, 0.1491], ["Si", 0.3, 0.1, 0.1491], ["Si", 0.2, 0.4, 0.1491], ["Si", 0.5, 0.5, 0.1491], ["Si", 0.4, 0.8, 0.1491], ["Si", 0.7, 0.9, 0.1491], ["Si", 0.6, 0.2, 0.1491], ["Si", 0.9, 0.3, 0.1491], ["Si", 0.8, 0.6, 0.1491], ["Si", 0.1, 0.7, 0.1491], ["C", 0.25, 0.25, 0.1118], ["C", 0.35, 0.95, 0.1118], ["C", 0.45, 0.65, 0.1118], ["C", 0.55, 0.35, 0.1118], ["C", 0.65, 0.05, 0.1118], ["C", 0.75, 0.75, 0.1118], ["C", 0.85, 0.45, 0.1118], ["C", 0.95, 0.15, 0.1118], ["C", 0.05, 0.85, 0.1118], ["C", 0.15, 0.55, 0.1118], ["Si", 0.0963, 0.1978, 0.074], ["Si", 0.1982, 0.9006, 0.0755], ["Si", 0.3022, 0.6004, 0.0753], ["Si", 0.4044, 0.302, 0.0732], ["Si", 0.5005, 0.0029, 0.0754], ["Si", 0.5975, 0.7019, 0.0762], ["Si", 0.6962, 0.3998, 0.0723], ["Si", 0.8023, 0.1001, 0.0726], ["Si", 0.9016, 0.7981, 0.0767], ["Si", 0.9993, 0.4991, 0.0762], ["C", 0.1445, 0.0476, 0.0351], ["C", 0.4536, 0.1505, 0.0353], ["C", 0.3563, 0.4543, 0.0353], ["C", 0.6437, 0.5565, 0.0375], ["C", 0.5486, 0.8524, 0.0396], ["C", 0.8543, 0.9427, 0.0383], ["C", 0.7498, 0.2488, 0.0296], ["C", 0.0464, 0.3506, 0.0372], ["C", 0.951, 0.6483, 0.0398], ["C", 0.2496, 0.7512, 0.0396], ["Si", 0.0035, 0.9646, 0.9983], ["Si", 0.2983, 0.1021, 0.0019], ["Si", 0.2004, 0.3999, 0.0044], ["Si", 0.4963, 0.5352, 0.995], ["Si", 0.394, 0.8169, 0.0038], ["Si", 0.703, 0.888, 0.0045], ["Si", 0.6015, 0.1702, 0.9916], ["Si", 0.8983, 0.3307, 0.9965], ["Si", 0.7955, 0.6134, 0.0054], ["Si", 0.1055, 0.6859, 0.004], ["Si", 0.6392, 0.2701, 0.5766], ["O", 0.5272, 0.4094, 0.8437], ["O", 0.1307, 0.6048, 0.7982], ["Si", 0.6488, 0.8463, 0.6886], ["O", 0.8142, 0.1638, 0.8824], ["O", 0.2047, 0.3564, 0.8335], ["O", 0.8783, 0.3941, 0.6512], ["O", 0.4026, 0.7645, 0.5711], ["La", 0.9349, 0.0373, 0.813], ["Si", 0.955, 0.1482, 0.9126], ["O", 0.7596, 0.9467, 0.4923], ["O", 0.0615, 0.8208, 0.9744], ["O", 0.0471, 0.2521, 0.6024], ["O", 0.8376, 0.4797, 0.9747], ["La", 0.8789, 0.6732, 0.8053], ["O", 0.1206, 0.0041, 0.6922], ["La", 0.0386, 0.2544, 0.6986], ["O", 0.2492, 0.8325, 0.7568], ["O", 0.0035, 0.9843, 0.5092], ["O", 0.8682, 0.7465, 0.5655], ["Si", 0.9173, 0.757, 0.7037], ["O", 0.2189, 0.5757, 0.8802], ["O", 0.3612, 0.0657, 0.7246], ["O", 0.2488, 0.2531, 0.9754], ["La", 0.4427, 0.5092, 0.5629], ["O", 0.7075, 0.8649, 0.8312], ["O", 0.064, 0.751, 0.6741], ["O", 0.5768, 0.3621, 0.6194], ["Si", 0.5997, 0.7552, 0.8532], ["La", 0.2435, 0.794, 0.8446], ["O", 0.6074, 0.5501, 0.4724], ["O", 0.5301, 0.845, 0.4713], ["O", 0.0705, 0.6787, 0.506], ["Si", 0.2165, 0.2673, 0.5991], ["O", 0.2904, 0.128, 0.5806], ["O", 0.8067, 0.2849, 0.5702], ["O", 0.9528, 0.2871, 0.9456], ["O", 0.485, 0.8389, 0.8818], ["Si", 0.1232, 0.8915, 0.6512], ["O", 0.2867, 0.8697, 0.6417], ["O", 0.0539, 0.9406, 0.6051], ["O", 0.5556, 0.2207, 0.9417], ["O", 0.5468, 0.8638, 0.6431], ["O", 0.1774, 0.3834, 0.7355], ["O", 0.7549, 0.2491, 0.4714], ["La", 0.4638, 0.135, 0.6544], ["Si", 0.923, 0.367, 0.599], ["O", 0.2732, 0.7641, 0.4723], ["O", 0.6462, 0.0003, 0.7104], ["La", 0.2562, 0.594, 0.7252], ["O", 0.461, 0.1471, 0.4707], ["O", 0.501, 0.6712, 0.8158], ["La", 0.359, 0.2444, 0.7836], ["O", 0.96, 0.4819, 0.8549], ["La", 0.3505, 0.3518, 0.8991], ["Si", 0.5465, 0.5147, 0.8006], ["O", 0.251, 0.3996, 0.5692], ["O", 0.0223, 0.8416, 0.8414], ["O", 0.6043, 0.7154, 0.7166], ["O", 0.7008, 0.638, 0.8738], ["O", 0.8891, 0.6018, 0.7195], ["O", 0.4356, 0.6829, 0.9747], ["O", 0.1509, 0.5417, 0.9768], ["O", 0.0487, 0.3491, 0.4726], ["O", 0.6213, 0.1089, 0.5902], ["O", 0.3891, 0.1574, 0.8581], ["La", 0.742, 0.4207, 0.8936], ["O", 0.9408, 0.0376, 0.9542], ["O", 0.9739, 0.4997, 0.5705], ["O", 0.7017, 0.5024, 0.7822], ["O", 0.1961, 0.0606, 0.4716], ["O", 0.347, 0.9585, 0.9748], ["O", 0.8435, 0.169, 0.743], ["Si", 0.2229, 0.9856, 0.7391], ["O", 0.3404, 0.4521, 0.4725], ["O", 0.5399, 0.4679, 0.9478], ["O", 0.146, 0.0882, 0.7743], ["La", 0.8255, 0.9721, 0.566], ["O", 0.5954, 0.2554, 0.713], ["O", 0.4082, 0.6177, 0.6472], ["Si", 0.6793, 0.1396, 0.7427], ["La", 0.226, 0.9317, 0.5463], ["O", 0.6159, 0.1295, 0.7932], ["O", 0.8041, 0.8211, 0.6672], ["La", 0.5868, 0.0589, 0.8745], ["O", 0.6578, 0.0169, 0.973], ["O", 0.7506, 0.7499, 0.9758], ["O", 0.5609, 0.3294, 0.5329], ["O", 0.2633, 0.2771, 0.6524], ["O", 0.0763, 0.1206, 0.8788], ["O", 0.9231, 0.8518, 0.7485], ["La", 0.6762, 0.4865, 0.6979], ["Si", 0.1228, 0.4973, 0.8419], ["O", 0.4448, 0.475, 0.7584], ["Si", 0.4153, 0.7692, 0.6262], ["Si", 0.9369, 0.6276, 0.5375], ["O", 0.8431, 0.5717, 0.4961]]}, "structure_after_r2scan": {"lattice_angstrom": [[8.708, 4.354, 0.0], [-4.354, 8.708, 0.0], [0.0, 0.0, 29.207]], "sites_fractional": [["Si", 0.0335, 0.0085, 0.4559], ["Si", 0.3238, 0.1075, 0.4405], ["Si", 0.1962, 0.3984, 0.4459], ["Si", 0.4832, 0.4952, 0.4418], ["Si", 0.4044, 0.8016, 0.4394], ["Si", 0.6799, 0.8986, 0.4494], ["Si", 0.6076, 0.2021, 0.4469], ["Si", 0.9023, 0.3004, 0.4459], ["Si", 0.7652, 0.5824, 0.4489], ["Si", 0.1223, 0.7058, 0.453], ["C", 0.2538, 0.2544, 0.4081], ["C", 0.3552, 0.9525, 0.4054], ["C", 0.445, 0.6476, 0.406], ["C", 0.5489, 0.3481, 0.4088], ["C", 0.6511, 0.0492, 0.4096], ["C", 0.7465, 0.7464, 0.4139], ["C", 0.8442, 0.4491, 0.4099], ["C", 0.9577, 0.1446, 0.4136], ["C", 0.0535, 0.851, 0.4161], ["C", 0.1463, 0.554, 0.4125], ["Si", 0.1012, 0.1989, 0.3731], ["Si", 0.1992, 0.9005, 0.3728], ["Si", 0.2947, 0.5998, 0.3715], ["Si", 0.4016, 0.3007, 0.3712], ["Si", 0.5056, 0.0017, 0.3708], ["Si", 0.6006, 0.699, 0.3722], ["Si", 0.6989, 0.3985, 0.3719], ["Si", 0.8039, 0.0969, 0.3745], ["Si", 0.9001, 0.7997, 0.3764], ["Si", 0.9959, 0.5027, 0.3739], ["C", 0.15, 0.05, 0.3354], ["C", 0.45, 0.15, 0.3354], ["C", 0.35, 0.45, 0.3354], ["C", 0.65, 0.55, 0.3354], ["C", 0.55, 0.85, 0.3354], ["C", 0.85, 0.95, 0.3354], ["C", 0.75, 0.25, 0.3354], ["C", 0.05, 0.35, 0.3354], ["C", 0.95, 0.65, 0.3354], ["C", 0.25, 0.75, 0.3354], ["Si", 0.0, 0.0, 0.2981], ["Si", 0.3, 0.1, 0.2981], ["Si", 0.2, 0.4, 0.2981], ["Si", 0.5, 0.5, 0.2981], ["Si", 0.4, 0.8, 0.2981], ["Si", 0.7, 0.9, 0.2981], ["Si", 0.6, 0.2, 0.2981], ["Si", 0.9, 0.3, 0.2981], ["Si", 0.8, 0.6, 0.2981], ["Si", 0.1, 0.7, 0.2981], ["C", 0.25, 0.25, 0.2609], ["C", 0.35, 0.95, 0.2609], ["C", 0.45, 0.65, 0.2609], ["C", 0.55, 0.35, 0.2609], ["C", 0.65, 0.05, 0.2609], ["C", 0.75, 0.75, 0.2609], ["C", 0.85, 0.45, 0.2609], ["C", 0.95, 0.15, 0.2609], ["C", 0.05, 0.85, 0.2609], ["C", 0.15, 0.55, 0.2609], ["Si", 0.1, 0.2, 0.2236], ["Si", 0.2, 0.9, 0.2236], ["Si", 0.3, 0.6, 0.2236], ["Si", 0.4, 0.3, 0.2236], ["Si", 0.5, 1.0, 0.2236], ["Si", 0.6, 0.7, 0.2236], ["Si", 0.7, 0.4, 0.2236], ["Si", 0.8, 0.1, 0.2236], ["Si", 0.9, 0.8, 0.2236], ["Si", 1.0, 0.5, 0.2236], ["C", 0.15, 0.05, 0.1863], ["C", 0.45, 0.15, 0.1863], ["C", 0.35, 0.45, 0.1863], ["C", 0.65, 0.55, 0.1863], ["C", 0.55, 0.85, 0.1863], ["C", 0.85, 0.95, 0.1863], ["C", 0.75, 0.25, 0.1863], ["C", 0.05, 0.35, 0.1863], ["C", 0.95, 0.65, 0.1863], ["C", 0.25, 0.75, 0.1863], ["Si", 0.0, 0.0, 0.1491], ["Si", 0.3, 0.1, 0.1491], ["Si", 0.2, 0.4, 0.1491], ["Si", 0.5, 0.5, 0.1491], ["Si", 0.4, 0.8, 0.1491], ["Si", 0.7, 0.9, 0.1491], ["Si", 0.6, 0.2, 0.1491], ["Si", 0.9, 0.3, 0.1491], ["Si", 0.8, 0.6, 0.1491], ["Si", 0.1, 0.7, 0.1491], ["C", 0.25, 0.25, 0.1118], ["C", 0.35, 0.95, 0.1118], ["C", 0.45, 0.65, 0.1118], ["C", 0.55, 0.35, 0.1118], ["C", 0.65, 0.05, 0.1118], ["C", 0.75, 0.75, 0.1118], ["C", 0.85, 0.45, 0.1118], ["C", 0.95, 0.15, 0.1118], ["C", 0.05, 0.85, 0.1118], ["C", 0.15, 0.55, 0.1118], ["Si", 0.0965, 0.1981, 0.0739], ["Si", 0.1983, 0.9003, 0.0752], ["Si", 0.3024, 0.6003, 0.0749], ["Si", 0.4043, 0.3019, 0.0728], ["Si", 0.5008, 0.003, 0.0749], ["Si", 0.5972, 0.7016, 0.0759], ["Si", 0.6965, 0.3999, 0.0721], ["Si", 0.8022, 0.1002, 0.0723], ["Si", 0.9016, 0.7983, 0.0764], ["Si", 0.9993, 0.4992, 0.076], ["C", 0.1446, 0.0477, 0.0355], ["C", 0.4541, 0.1507, 0.0349], ["C", 0.3557, 0.454, 0.0354], ["C", 0.6438, 0.5562, 0.0377], ["C", 0.5486, 0.8522, 0.0397], ["C", 0.8544, 0.943, 0.0384], ["C", 0.7501, 0.2492, 0.0297], ["C", 0.0467, 0.3507, 0.0375], ["C", 0.9508, 0.6483, 0.04], ["C", 0.2497, 0.751, 0.0396], ["Si", 0.0038, 0.9655, 0.9985], ["Si", 0.2981, 0.1015, 0.0022], ["Si", 0.2001, 0.4003, 0.0042], ["Si", 0.4968, 0.5333, 0.9948], ["Si", 0.3945, 0.8155, 0.0037], ["Si", 0.7032, 0.8882, 0.0046], ["Si", 0.6025, 0.171, 0.9907], ["Si", 0.8989, 0.3308, 0.9968], ["Si", 0.7952, 0.6132, 0.0055], ["Si", 0.1049, 0.6864, 0.0041], ["Si", 0.6557, 0.2688, 0.5752], ["O", 0.5366, 0.4067, 0.8436], ["O", 0.1454, 0.6078, 0.7987], ["Si", 0.664, 0.8506, 0.6882], ["O", 0.8289, 0.1643, 0.8809], ["O", 0.2159, 0.3564, 0.8312], ["O", 0.8915, 0.3955, 0.6508], ["O", 0.4198, 0.7631, 0.5703], ["La", 0.9549, 0.0441, 0.812], ["Si", 0.9658, 0.1514, 0.9131], ["O", 0.7625, 0.949, 0.492], ["O", 0.0606, 0.8212, 0.975], ["O", 0.0609, 0.2519, 0.6027], ["O", 0.838, 0.4795, 0.9751], ["La", 0.8933, 0.6773, 0.8065], ["O", 0.1363, 0.0035, 0.6901], ["La", 0.0582, 0.2586, 0.6977], ["O", 0.2608, 0.8393, 0.7581], ["O", 0.0073, 0.9764, 0.5096], ["O", 0.8512, 0.7323, 0.5641], ["Si", 0.9309, 0.7591, 0.7049], ["O", 0.2293, 0.5709, 0.881], ["O", 0.3775, 0.066, 0.7234], ["O", 0.2489, 0.2528, 0.9758], ["La", 0.457, 0.5055, 0.5639], ["O", 0.7193, 0.8623, 0.8318], ["O", 0.0788, 0.7482, 0.6758], ["O", 0.594, 0.3608, 0.6182], ["Si", 0.6119, 0.7544, 0.8549], ["La", 0.2591, 0.7912, 0.8458], ["O", 0.6116, 0.5499, 0.4722], ["O", 0.5316, 0.8452, 0.471], ["O", 0.0686, 0.6839, 0.5062], ["Si", 0.2305, 0.2622, 0.5974], ["O", 0.2997, 0.1206, 0.579], ["O", 0.8222, 0.288, 0.5687], ["O", 0.955, 0.2896, 0.946], ["O", 0.4985, 0.8401, 0.8834], ["Si", 0.1378, 0.8859, 0.6508], ["O", 0.3009, 0.8614, 0.6414], ["O", 0.0646, 0.9255, 0.6041], ["O", 0.5603, 0.2175, 0.9397], ["O", 0.5634, 0.8676, 0.6421], ["O", 0.1986, 0.3928, 0.7324], ["O", 0.7572, 0.249, 0.4701], ["La", 0.4824, 0.1375, 0.6538], ["Si", 0.9372, 0.3673, 0.5988], ["O", 0.2743, 0.7627, 0.472], ["O", 0.6637, 0.006, 0.7086], ["La", 0.2765, 0.6033, 0.7252], ["O", 0.4604, 0.1478, 0.4702], ["O", 0.5118, 0.6707, 0.8179], ["La", 0.3763, 0.2497, 0.7809], ["O", 0.9719, 0.4815, 0.8542], ["La", 0.3542, 0.3406, 0.8979], ["Si", 0.5603, 0.5156, 0.8017], ["O", 0.2645, 0.393, 0.5666], ["O", 0.0396, 0.8489, 0.8417], ["O", 0.6161, 0.7225, 0.7171], ["O", 0.7119, 0.638, 0.8763], ["O", 0.8982, 0.6055, 0.721], ["O", 0.4366, 0.6814, 0.9749], ["O", 0.1501, 0.5422, 0.9772], ["O", 0.0512, 0.3484, 0.4716], ["O", 0.64, 0.108, 0.5893], ["O", 0.4004, 0.1525, 0.8542], ["La", 0.7511, 0.4197, 0.8929], ["O", 0.9455, 0.0403, 0.9542], ["O", 0.9885, 0.5009, 0.5703], ["O", 0.7165, 0.5057, 0.7846], ["O", 0.1956, 0.0609, 0.4718], ["O", 0.3459, 0.9575, 0.9754], ["O", 0.862, 0.1749, 0.741], ["Si", 0.2369, 0.99, 0.7376], ["O", 0.3428, 0.4521, 0.4718], ["O", 0.5406, 0.4631, 0.9484], ["O", 0.1588, 0.0991, 0.7708], ["La", 0.8317, 0.9618, 0.5666], ["O", 0.6088, 0.2593, 0.714], ["O", 0.4342, 0.6174, 0.6466], ["Si", 0.6985, 0.1432, 0.7416], ["La", 0.2356, 0.9254, 0.5455], ["O", 0.6419, 0.1285, 0.7929], ["O", 0.8197, 0.8229, 0.6674], ["La", 0.6005, 0.059, 0.8715], ["O", 0.6597, 0.0173, 0.9735], ["O", 0.7509, 0.75, 0.9763], ["O", 0.5729, 0.3247, 0.5319], ["O", 0.2825, 0.274, 0.65], ["O", 0.0946, 0.131, 0.882], ["O", 0.9371, 0.8568, 0.749], ["La", 0.6887, 0.4917, 0.6985], ["Si", 0.135, 0.4968, 0.8414], ["O", 0.4629, 0.48, 0.758], ["Si", 0.4346, 0.7689, 0.6253], ["Si", 0.9376, 0.6229, 0.5368], ["O", 0.8524, 0.5601, 0.4945]]}, "definitions": "The barrier for holes is the channel's valence edge less the insulator's, and that for electrons is the insulator's conduction edge less the channel's. By our own rule, the glass's valence edge passes over one filled level for every 20 anions, which in oxides usually puts it 0.2 to 0.7 eV under the highest, and with nitrogen can put it further. Its conduction edge passes over up to as many empty levels that are spread over fewer than ten atoms.", "run_times": ["r²SCAN and HSE06 on the channel's crystal in our DFT code (8 atoms): 9 s on 16 vCPUs (AMD EPYC).", "melt, quench and vibrations of the glass with PET-MAD, 6 runs (99 atoms): 2,179 to 2,580 s each on 4 vCPUs (AMD EPYC).", "r²SCAN relaxation of the glass in our DFT code, 6 runs (99 atoms): 121 to 336 s each on 16 vCPUs (AMD EPYC, Intel Xeon).", "levels of the glass in our DFT code, once with HSE06 and twice with dielectric-dependent PBE0, 6 runs (99 atoms): 197 to 767 s each on 16 vCPUs (AMD EPYC, Intel Xeon).", "melt and quench of the insulator on the channel with PET-MAD, 10 runs (227 atoms): 1,191 to 1,538 s each on 16 vCPUs (AMD EPYC, Intel Xeon).", "r²SCAN relaxation of the stack in our DFT code, 10 runs (227 atoms): 80 to 244 s each on 16 vCPUs (AMD EPYC, Intel Xeon)."]}